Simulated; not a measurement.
{"formula": "HfZrO4", "space_group": "P-1", "property": "core-level shift in X-ray photoemission", "of": {"line": "Zr 3d", "reference": "zirconium, in space group 194"}, "method": {"name": "r²SCAN without spin–orbit coupling, with a core electron taken out of one atom in a supercell of 48 atoms, and the valence electrons relaxed (ΔSCF). Our own script subtracts the reference crystal's result", "program": "VASP 6.6.1, with our DFT code and pydefect 0.10.1 for a charged supercell's images", "known_error": "In our tests on 16 lines of oxides with a gap, 11 shifts were 0.4 to 1.5 eV above the measured ones, by 1.1 on average, and the others, which were Ti's and those of the narrow-gap Bi₂O₂Se, were up to 0.8 below them."}, "notes": ["The hole leaves the supercell charged. The screening part includes a correction of +0.54 eV for its periodic images, with the electrons' permittivity of 4.5 to 4.8 that our DFT code gives in r²SCAN.", "Counted from the valence band's top, as the known error's measurements of such crystals are too, a shift tells as much of that top as of the atom's charge. Counted from the Fermi level, as most spectra are, the line would lie higher by up to that top's real distance from the conduction band. The top is r²SCAN's, whose error differs between kinds of state, so a small shift between two crystals with unlike tops may be the functional's.", "A positive shift is a higher binding energy than the reference's. The initial-state part is from the level's depth in the ground state, and the screening part is positive where the hole is screened less well than in the reference. Satellites, vibrations and surfaces are left out.", "The level's depth is from the crystal's own cell, and the screening part from two runs of the supercell with the same settings, with the hole and without. There the hole's atom is a species of its own, and the others may have softer PAW files.", "The reference was calculated at its measured structure.", "The remaining notes are on the crystal's structure and ground state.", "The gap in r²SCAN is typically 20 to 30% too narrow, by our tests."], "values": {"binding_energy_from_the_valence_band_top_eV": 179.66, "binding_energy_shift_eV": 0.86, "initial_state_part_eV": -1.27, "screening_part_eV": 2.14, "counted_from": "the valence band's top", "reference_counted_from": "the Fermi level"}, "structure": {"cell": {"a": 5.134, "b": 5.204, "c": 5.313, "alpha": 89.89, "beta": 80.57, "gamma": 89.85}, "sites": [["Hf", "2i", 0.223, 0.4588, 0.2084], ["Zr", "2i", 0.2246, 0.0427, 0.7095], ["O", "2i", 0.0505, 0.7553, 0.9783], ["O", "2i", 0.052, 0.7404, 0.4781], ["O", "2i", 0.429, 0.1673, 0.3436], ["O", "2i", 0.4319, 0.3343, 0.8448]], "relaxed_in": "r²SCAN", "starting_structure": "an ordered model of a disordered alloy, made by putting other elements into a structure from the Materials Project or the Crystallography Open Database and relaxing it with the learned potential PET-OMat"}, "ground_state": {"method": "r²SCAN", "program": "our DFT code", "energy_above_hull_meV_per_atom": 0, "magnetic_order": "none"}, "run_times": {"this_property": ["Our DFT code, r²SCAN DFPT permittivity and Born charges with their ground state (12 atoms, 72 k-points, further k-points of its own for the field's response): 8 s on 16 vCPUs (AMD EPYC).", "pydefect, image-charge correction: 2 s on 4 vCPUs (AMD EPYC).", "Its runs, timed or not, include those on its reference."]}}